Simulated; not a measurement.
{"formula": "MnRh5", "space_group": "Amm2", "property": "electric field gradients and quadrupole couplings", "method": {"name": "r²SCAN", "program": "dft", "known_error": "In our tests on 74 crystals, none a known magnet or with a U, 83 quadrupole couplings lay typically 10% from the measured ones, but small ones can be far off, and in four salts with nearly degenerate d orbitals Fe's Mössbauer splittings were mostly 1.6 to 3 times too large."}, "notes": ["The gradients are for atoms at rest. Vzz is the tensor's principal value of largest size. A coupling is the size of eQVzz/h, for the isotope's tabulated quadrupole moment Q (Stone, IAEA, INDC(NDS)-0833, 2021). A site's number counts its element's sites in the structure's order.", "The gradients are those of the magnetic state, whose order, uneven filling of the orbitals or slight distortion can give a site a gradient or an asymmetry that the structure's symmetry forbids. Where it makes a site's atoms differ, the largest is given. An NQR line leaves out the hyperfine field of that order, which would split it.", "The remaining notes are on the crystal's structure and ground state.", "r²SCAN can give a metal moments that are too large, or that the real one lacks, and can choose the wrong order."], "caution": "Some of these results are doubtful; see the notes after them.", "structure": {"cell": {"a": 4.331, "b": 2.715, "c": 14.003}, "sites": [["Mn", "2a", 0, 0, 0], ["Rh", "2a", 0, 0, 0.3349], ["Rh", "2a", 0, 0, 0.6642], ["Rh", "2b", 0.5, 0, 0.1119], ["Rh", "2b", 0.5, 0, 0.4462], ["Rh", "2b", 0.5, 0, 0.7794]], "relaxed_in": "r²SCAN", "starting_structure": "a calculated one from the Alexandria database"}, "values": {"sites": {"Mn": {"Vzz_1e21_V_per_m2": 1.63, "asymmetry": 0.03, "Vzz_axis": "along b (towards a neighbouring Mn)", "isotope": "55Mn", "quadrupole_coupling_size_MHz": 13.0, "highest_NQR_line_MHz": 3.91}, "Rh1": {"Vzz_1e21_V_per_m2": 1.63, "asymmetry": 0.52}, "Rh2": {"Vzz_1e21_V_per_m2": -2.63, "asymmetry": 0.61}, "Rh3": {"Vzz_1e21_V_per_m2": -1.43, "asymmetry": 0.97}, "Rh4": {"Vzz_1e21_V_per_m2": -1.81, "asymmetry": 0.45}, "Rh5": {"Vzz_1e21_V_per_m2": 1.11, "asymmetry": 0.96}}}, "ground_state": {"method": "r²SCAN", "program": "dft", "energy_above_hull_meV_per_atom": 53, "magnetic_order": "antiferromagnetic"}, "notes_on_the_results": {"notes": ["By Löwdin's projections, Mn's d orbitals hold 5.53 electrons, and dxy + dx²−y² − (dxz + dyz)/2 − dz² is +0.01, with z along the axis of Vzz. These counts move charge from anions to cations, so they compare only between sites with like neighbours, and to about 0.03 electron. A positive imbalance makes Vzz more positive, but uneven p orbitals, which aren't counted, often outweigh it.", "At Rh1, Rh2, Rh3, Rh4 and Rh5, a coarser mesh of k-points may change the gradient by up to a quarter, or by 0.04 × 10²¹ V/m² where it is small.", "Where the asymmetry is near 1, Vzz's sign and axis say little.", "The remaining notes are on the crystal's structure and ground state.", "Another structure of this formula, one from Alexandria in space group Cmmm, lies 34 meV per atom below the crystal."]}, "run_times": {"this_property": ["r²SCAN single point with electric field gradients, 2 runs (12 atoms, spin-polarised): 1.9 min (540 k-points) and 2.6 min (1,134 k-points) on 16 vCPUs (Intel Xeon).", "r²SCAN single point (12 atoms, 540 k-points, spin-polarised): 2.8 min on 16 vCPUs (Intel Xeon).", "Together these used 1.9 vCPU-hours."]}}